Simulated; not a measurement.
{"formula": "Ag2Ga2Te3Se", "space_group": "C2", "property": "quasiparticle band gap", "method": {"name": "G₀W₀ from r²SCAN with the DFT code's correction for the incomplete basis, without phonons or spin–orbit coupling, but for the values that name the coupling", "program": "The DFT code, with the basis correction from", "known_error": "In our tests on 29 compounds of Ag, G₀W₀ from r²SCAN with the basis correction and the self-energy's diagonal alone missed 16 measured band gaps by 0.2 eV on average (by 7% in the median) and by 0.4 at worst, and was too wide in 4 and too narrow in 12. It lay from 0.27 eV below to 0.70 eV above the 13 measured optical gaps, which excitons can lower, and differed from them by 9% in the median. Spin–orbit coupling was included in those tests."}, "notes": ["For the gap with spin–orbit coupling, each band edge is moved as the coupling moves it in r²SCAN."], "structure": {"cell": {"a": 13.197, "b": 6.291, "c": 6.198, "beta": 117.02}, "sites": [["Ag", "4c", 0.1179, 0, 0.857], ["Ga", "4c", 0.1218, 0.4778, 0.3822], ["Te", "2a", 0, 0.7118, 0], ["Te", "4c", 0.2499, 0.7345, 0.7341], ["Se", "2b", 0, 0.2663, 0.5]], "relaxed_in": "r²SCAN+rVV10", "starting_structure": "a calculated one from the Open Quantum Materials Database"}, "values": {"band_gap_eV": 1.43, "gap_type": "direct", "valence_top_at": "Γ", "conduction_bottom_at": "Γ", "least_direct_gap_eV": 1.43, "numerical_error_eV": 0.25, "quasiparticle_weight_at_valence_top": 0.76, "quasiparticle_weight_at_conduction_bottom": 0.78, "gap_between_the_same_states_in_r²SCAN_eV": 0.79, "gap_between_the_same_states_with_bare_exchange_eV": 6.4, "band_gap_with_spin_orbit_eV": 1.3, "least_direct_gap_with_spin_orbit_eV": 1.3}, "ground_state": {"method": "r²SCAN+rVV10", "program": "dft", "energy_above_hull_meV_per_atom": 9, "band_gap_eV": 0.77, "band_gap_with_spin_orbit_eV": 0.63, "magnetic_order": "none"}, "notes_on_the_results": {"notes": ["G₀W₀ starts from r²SCAN without rVV10, whose gap on this structure is 0.79 eV.", "On 64 k-points, with the screening and the empty bands cut off at 100 eV, G₀W₀'s gap is an unconverged 1.24 eV between the final edge states. Extrapolating the mesh, from 32 and 64 points, changes that by +0.05 eV. The DFT code's own correction for the incomplete basis, taken from two further runs on that finer mesh, one without it and one with it and with the program's own choice of bands and screening cutoff, changes it by +0.14 eV. The numerical error is about ±0.25 eV, mostly from the basis. The basis's share of that error isn't measured for this crystal, but is taken as 40% of the correction, and at least 0.25 eV.", "The compact d levels of Ag converge very slowly with the basis in GW, so where they form a band edge, the gap rests on the DFT code's correction for that basis, and may be off by a few tenths of an eV.", "As is usual, this G₀W₀ takes only the self-energy's diagonal, and linearises the quasiparticle equation. The weights Z are from the runs without the basis correction.", "The DFT code gives the quasiparticle levels and their correction for the basis, and our own scripts extrapolate them in k-points and interpolate them onto a denser mesh of k-points."]}, "run_times": {"this_property": ["G₀W₀@r²SCAN quasiparticle energies with their ground state (8 atoms, 32 k-points, 585 bands, 100 eV screening cutoff): 28 s on 16 vCPUs (AMD EPYC).", "G₀W₀@r²SCAN quasiparticle energies with their ground state (8 atoms, 4×4×4 k-mesh, 585 bands, 100 eV screening cutoff): 71 s on 60 vCPUs (Intel Xeon).", "r²SCAN+rVV10 single point with band energies, 2 runs (8 atoms, 120 k-points): 13 s (bands at 14 k-points) and 28 s (bands at 2 k-points) on 4 vCPUs (AMD EPYC).", "G₀W₀@r²SCAN quasiparticle energies without the basis correction, with their ground state (8 atoms, 4×4×4 k-mesh, 585 bands, 100 eV screening cutoff): 2.7 min on 4 vCPUs (Intel Xeon).", "G₀W₀@r²SCAN quasiparticle energies with the basis correction, with their ground state (8 atoms, 4×4×4 k-mesh, 365 bands, 100 eV screening cutoff): 2.7 min on 4 vCPUs (Intel Xeon).", "r²SCAN single point, 2 runs (8 atoms): 12 s (48 k-points) and 27 s (180 k-points) on 4 vCPUs (AMD EPYC).", "r²SCAN single point with band energies (8 atoms, 120 k-points, bands at 157 k-points): 16 s on 16 vCPUs (AMD EPYC).", "r²SCAN single point with band energies, 2 runs (8 atoms, 120 k-points): 13 s (bands at 2 k-points) and 22 s (bands at 5 k-points) on 4 vCPUs (AMD EPYC).", "r²SCAN+SOC single point with band energies (8 atoms, 72 k-points, with a search for the band edges over many further k-points): 2.1 min on 4 vCPUs (Intel Xeon Platinum 8488C).", "Together these used 2.0 vCPU-hours."]}}